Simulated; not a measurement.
{"formula": "C26H18N8O6", "space_group": "P-1", "property": "relaxed structure and formation energy", "method": {"name": "r²SCAN+rVV10", "program": "dft", "known_error": "On molecular and organic crystals with hydrogen in our tests, none with a Hubbard U, it put 14 formation energies 0.1 eV per atom below their measured enthalpies, and made volumes 5% too small, on average. Its competing phases and elements may have used any of our builds. Put on one zero, their energies agreed within 0.13 meV per atom in nine of ten, but about one magnetic run in fifty ended in another state."}, "notes": ["The hull is built from a list of measured and predicted phases of these elements, in the same method. Most of those were relaxed by a learned potential and then loosely by DFT, which in a few left the potential's cell as it was.", "The formation energy leaves out zero-point energy, which matters with so much hydrogen, and in our tests those of compounds rich in N–H bonds lay 0.06 to 0.19 eV per atom below their measured enthalpies.", "The cohesive energy is relative to free atoms, and not to free molecules.", "An organic compound can lie far above the hull and still keep, since its bonds change only over high barriers.", "The groups are judged by their atoms' distances, and leave out bonds to metals.", "A label such as C1 counts that element's sites, in the structure's order.", "The formation energy is relative to graphite, H₂ molecules, O₂ molecules and N₂ molecules.", "Our list of phases has no other structure of this formula, so none was compared."], "caution": "Some of these results are doubtful; see the notes after them.", "values": {"formation_energy_eV_per_atom": -0.11, "energy_above_hull_meV_per_atom": 308, "cohesive_energy_eV_per_atom": 5.25, "band_gap_eV": 0.94, "gap_is_direct": false, "least_direct_gap_eV": 0.96, "density_g_per_cm3": 1.63, "volume_Å3_per_atom": 9.47, "magnetic_order": "none", "covalent_groups_of_non_metals_per_formula_unit": {"C12H6N2O2": 2, "C2H6N4O2": 1}, "dimensions_of_bonding": 0, "is_polar": false, "nearest_neighbours_Å": {"H–O": 1.0, "H–N": 1.01, "C–H": 1.08, "C–O": 1.22, "C–N": 1.3, "C–C": 1.38}, "neighbours": {"C1, C2, C10 and C13": "1 H at 1.08 Å and 2 C at 1.38 to 1.40 Å (C–C–C 118 to 119°)", "C3 and C6": "1 O at 1.22 Å and 2 C at 1.47 to 1.54 Å", "C4 and C8": "3 C at 1.40 to 1.47 Å", "C5 and C12": "1 H at 1.08 to 1.09 Å, 1 N at 1.33 Å and 1 C at 1.39 Å (N–C–C 123 to 124°)", "C7 and C9": "1 N at 1.34 Å and 2 C at 1.40 to 1.47 Å", "C11": "2 N at 1.30 and 1.35 Å and 1 C at 1.48 Å", "H1, H2, H3, H6, H7 and H8": "1 C at 1.08 to 1.09 Å", "H4": "1 N at 1.01 Å, facing 1 O at 1.97 Å (N–H···O 166°)", "H5": "1 N at 1.01 Å, facing 1 O at 2.18 Å (N–H···O 140°)", "H9": "1 O at 1.00 Å, facing 1 N at 1.78 Å (O–H···N 160°)", "O1 and O2": "1 C at 1.22 Å", "O3": "1 H at 1.00 Å and 1 N at 1.40 Å", "N1": "2 H at 1.01 Å (116° apart) and 1 C at 1.35 Å", "N2 and N3": "2 C at 1.33 to 1.34 Å (118 to 119° apart)", "N4": "1 C at 1.30 Å and 1 O at 1.40 Å (C–N–O 111°)"}, "lowest_mixture_of_other_formulas": [{"formula": "NH4CH2O2N", "space_group": "Ibam", "share_of_atoms": 0.569, "formation_energy_eV_per_atom": -0.731, "structure_is_from": "the Materials Project"}, {"formula": "C", "share_of_atoms": 0.397}, {"formula": "N2", "space_group": "P4_2/mnm", "share_of_atoms": 0.035, "formation_energy_eV_per_atom": -0.047, "structure_is_from": "the Materials Project"}], "energy_above_that_mixture_meV_per_atom": 308}, "structure": {"cell": {"a": 6.777, "b": 8.982, "c": 9.957, "alpha": 77.45, "beta": 81.47, "gamma": 68.58}, "sites": [["C", "2i", 0.0396, 0.2197, 0.1909], ["C", "2i", -0.0037, 0.7137, 0.9459], ["C", "2i", 0.0638, 0.2588, 0.8066], ["C", "2i", 0.0998, 0.1907, 0.953], ["C", "2i", 0.1723, 0.0585, 0.2217], ["C", "2i", 0.1777, 0.1488, 0.6997], ["C", "2i", 0.2295, 0.029, -0.0059], ["C", "2i", 0.3108, 0.9806, 0.7507], ["C", "2i", 0.3313, 0.9211, 0.8925], ["C", "2i", 0.416, 0.8744, 0.6585], ["C", "2i", 0.4368, 0.4678, 0.5582], ["C", "2i", 0.4637, 0.3333, 0.1475], ["C", "2i", 0.4649, 0.2839, 0.2903], ["H", "2i", 0.034, 0.7105, 0.7276], ["H", "2i", 0.0989, 0.5891, 0.9759], ["H", "2i", 0.206, 0.0005, 0.3276], ["H", "2i", 0.1336, 0.4794, 0.6253], ["H", "2i", 0.1571, 0.6201, 0.4824], ["H", "2i", 0.3795, 0.4592, 0.1051], ["H", "2i", 0.4025, 0.9176, 0.5487], ["H", "2i", 0.3734, 0.3694, 0.3569], ["H", "2i", 0.5272, 0.2192, 0.8186], ["O", "2i", 0.0543, 0.6031, 0.2316], ["O", "2i", 0.1485, 0.2009, 0.5778], ["O", "2i", 0.4192, 0.305, 0.7593], ["N", "2i", 0.2233, 0.5416, 0.5666], ["N", "2i", 0.2649, 0.9653, 0.1267], ["N", "2i", 0.4393, 0.766, 0.9423], ["N", "2i", 0.4521, 0.6525, 0.3543]], "relaxed_in": "r²SCAN+rVV10", "before_relaxation": {"source": "a measured one from the Crystallography Open Database", "space_group": "P-1", "cell": {"a": 7.151, "b": 9.364, "c": 9.627, "alpha": 78.71, "beta": 81.43, "gamma": 68.27}, "sites": [["C", "2i", 0.0155, 0.2272, 0.2118], ["C", "2i", 0.0183, 0.7102, 0.9271], ["C", "2i", 0.0466, 0.2604, 0.8161], ["C", "2i", 0.0791, 0.1982, 0.9673], ["C", "2i", 0.1447, 0.0757, 0.2424], ["C", "2i", 0.1518, 0.1506, 0.7064], ["C", "2i", 0.2083, 0.046, 0.0079], ["C", "2i", 0.2917, 0.9929, 0.7566], ["C", "2i", 0.3172, 0.9422, 0.901], ["C", "2i", 0.3983, 0.8901, 0.6613], ["C", "2i", 0.4401, 0.466, 0.5576], ["C", "2i", 0.4608, 0.2962, 0.1422], ["C", "2i", 0.4745, 0.2559, 0.2884], ["H", "2i", 0.0483, 0.7134, 0.7149], ["H", "2i", 0.1058, 0.6072, 0.9509], ["H", "2i", 0.1671, 0.0343, 0.3381], ["H", "2i", 0.1713, 0.4667, 0.6103], ["H", "2i", 0.1855, 0.5876, 0.4807], ["H", "2i", 0.3759, 0.397, 0.1075], ["H", "2i", 0.3832, 0.9206, 0.5634], ["H", "2i", 0.3989, 0.3265, 0.3508], ["H", "2i", 0.4965, 0.2558, 0.8165], ["O", "2i", 0.0596, 0.6072, 0.2247], ["O", "2i", 0.1168, 0.1953, 0.583], ["O", "2i", 0.4122, 0.3105, 0.7594], ["N", "2i", 0.238, 0.5176, 0.5517], ["N", "2i", 0.2401, 0.984, 0.1443], ["N", "2i", 0.4397, 0.7988, 0.951], ["N", "2i", 0.4578, 0.6365, 0.3464]]}}, "measured": ["Measured at 220 K: a = 7.151 Å, b = 9.364 Å, c = 9.627 Å, α = 78.71°, β = 81.43° and γ = 68.27° (Deshpande et al., Acta Crystallographica E, 2006; COD 2211278). The relaxed volume is 6.2% smaller. In the measured cell, the relaxed fractional coordinates put the farthest atom 0.59 Å from its measured place."], "notes_on_the_results": {"notes": ["DFT reaches this structure both by itself and after a learned potential has taken the relaxation's first steps. No distortion of lower symmetry was looked for, except any that an order of spins or orbitals brings, so the crystal may be unstable against one.", "Its volume ends 6% smaller than in the measured structure from which it began. The calculation leaves out thermal and zero-point expansion.", "The strongest bonds, judged by their lengths, form separate C₁₂H₆O₂N₂ and C₂H₆O₂N₄ groups, and the shortest contact between those is H–N at 1.78 Å. Between atoms other than H it is C–O at 2.55 Å.", "No moments survive from a start with parallel spins.", "The band gap is indirect, from the zone-boundary point k = (0.5, 0, 0) to a point near k = (0.56, 0.28, 0.44). The least direct gap lies at a point near k = (0.5, 0.22, 0.3). Here k is in the reciprocal axes of the conventional cell.", "In our tests on crystals of molecules, so narrow a gap in r²SCAN+rVV10 was typically 25 to 40% narrower than HSE06's, which may itself be too narrow."]}, "run_times": {"relaxation_and_ground_state": ["The learned potential PET-MAD, first guess at the structure, which DFT may not use (58 atoms): 42 s on 4 vCPUs (AMD EPYC).", "r²SCAN+rVV10 single point, 2 runs (58 atoms, 18 k-points, spin-polarised): 7 to 8 s each on 16 vCPUs (AMD EPYC).", "r²SCAN+rVV10 relaxation, 6 runs (58 atoms): from 5 s (18 k-points, 2 steps) to 73 s (36 k-points, 16 steps) on 16 vCPUs, summing to 3.0 min.", "r²SCAN+rVV10 single point with band energies, 3 runs (58 atoms, 48 k-points): from 17 s (bands at 156 k-points) to 36 s (bands at 60 k-points) on 16 vCPUs, summing to 74 s.", "Together these used 74 vCPU-minutes."]}}